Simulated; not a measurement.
{"formula": "CH4O7P2Pu", "space_group": "P-1", "property": "magnetic ground state among collinear orders", "method": {"name": "r²SCAN+rVV10", "program": "dft", "known_error": "On compounds of Ce, Yb and the actinides in our tests, it told rightly whether a magnet has a net moment or is an antiferromagnet in 29 of 41, and gave moments to 30 of 43 that have no magnetic order."}, "notes": ["The moments are spins alone, and a site's is that within a sphere whose radius is about 0.4 of its atom's shortest bond.", "A label such as Pu1 counts that element's sites, in the structure's order.", "The values with spin–orbit coupling rest on a further run, with no atom moved and the spins started along c. All the others leave it out.", "A partly filled 5f shell has several states in r²SCAN, and a calculation can end in one that is up to 0.1 eV per atom above the lowest, with another gap and another ranking of the magnetic orders.", "The moments on plutonium are the spins alone, without the orbital moment, which opposes the spin and is usually as large or larger. The real moments on plutonium, and their order, may be quite different, or they may vanish.", "r²SCAN puts the filled 5f levels of plutonium too high and the empty ones too low, so the real gap may be much wider than r²SCAN's, as it was by 1.5 to 2 eV in our tests of three dioxides."], "caution": "Some of these results are doubtful; see the notes after them.", "values": {"magnetic_order": "ferromagnetic", "kind_of_order_is_decided_in_this_method": false, "net_moment_μB_per_formula_unit": 4.0, "magnetisation_T": 0.29, "site_moments_μB": {"Pu1": 3.54, "Pu2": 3.55}, "with_spin_orbit": {"sizes_of_spin_moments_μB": {"Pu": 3.38}, "net_spin_moment_μB_per_formula_unit": 3.84}, "without_it_on_the_same_k_points": {"sizes_of_spin_moments_μB": {"Pu": 3.54}, "net_spin_moment_μB_per_formula_unit": 4.0}, "list_of_orders": [{"order": "spins opposed in none of the Pu1–Pu2 pairs at 5.49 Å, none of the Pu2–Pu2 pairs at 5.56 Å, all of the Pu1–Pu1 pairs at 5.56 Å and none of the Pu1–Pu2 pairs at 5.67 Å", "energy_meV_per_magnetic_atom": -0.1}, {"order": "parallel spins", "energy_meV_per_magnetic_atom": 0}, {"order": "spins opposed in all of the Pu1–Pu2 pairs at 5.49 Å, all of the Pu2–Pu2 pairs at 5.56 Å, all of the Pu1–Pu1 pairs at 5.56 Å and none of the Pu1–Pu2 pairs at 5.67 Å", "energy_meV_per_magnetic_atom": 0.0}]}, "structure": {"cell": {"a": 8.608, "b": 8.655, "c": 9.533, "alpha": 70.78, "beta": 73.02, "gamma": 82.67}, "sites": [["Pu", "2i", 0.1752, 0.4336, 0.2176], ["Pu", "2i", 0.3041, 0.0395, 0.7884], ["H", "2i", 0.0139, 0.8146, 0.8954], ["H", "2i", 0.0623, 0.8002, 0.0482], ["H", "2i", 0.1744, 0.9227, 0.459], ["H", "2i", 0.2957, 0.7779, 0.3767], ["H", "2i", 0.3056, 0.5623, 0.5626], ["H", "2i", 0.3544, 0.7557, 0.0908], ["H", "2i", 0.4673, 0.4489, 0.6311], ["H", "2i", 0.4939, 0.6166, 0.0769], ["C", "2i", 0.1984, 0.8712, 0.3637], ["C", "2i", 0.3749, 0.5447, 0.6467], ["P", "2i", 0.0223, 0.7717, 0.3752], ["P", "2i", 0.235, 0.4567, 0.8307], ["P", "2i", 0.2753, 0.0272, 0.1846], ["P", "2i", 0.4789, 0.7287, 0.6065], ["O", "2i", 0.0296, 0.3414, 0.4596], ["O", "2i", 0.0689, 0.5427, 0.8323], ["O", "2i", 0.0719, 0.6747, 0.2593], ["O", "2i", 0.096, 0.8397, 0.936], ["O", "2i", 0.1069, 0.0968, 0.665], ["O", "2i", 0.17, 0.1836, 0.1887], ["O", "2i", 0.2308, 0.2758, 0.8427], ["O", "2i", 0.2638, 0.964, 0.0562], ["O", "2i", 0.3003, 0.4745, 0.9582], ["O", "2i", 0.3563, 0.8516, 0.6638], ["O", "2i", 0.3831, 0.3192, 0.3146], ["O", "2i", 0.3845, 0.6406, 0.1349], ["O", "2i", 0.4515, 0.2097, 0.569], ["O", "2i", 0.4525, 0.0514, 0.1723]], "relaxed_in": "r²SCAN+rVV10", "starting_structure": "a measured one from the Crystallography Open Database"}, "ground_state": {"method": "r²SCAN+rVV10", "program": "dft", "energy_above_hull_meV_per_atom": 67}, "notes_on_the_results": {"notes": ["By their coarse meshes of k-points, the list's energies can be several meV off.", "The lowest orders that were compared lie within 1 meV per magnetic atom of each other, so in this method the crystal would order only below about 10 K, if at all, unless other pairs of spins couple more strongly.", "One or more listed phases that could matter here are left out of all this, since they fall under Schedule 2B of the Chemical Weapons Convention, which covers precursors. So the energy above the hull may be too low.", "The magnetic order is undecided, since the lowest states are too close to rank with confidence. One of them has opposed spins and no net moment, and the values are for another.", "This is the lowest state found from 34 collinear starts. The list's distances and energies, per Pu, are from rougher runs with fewer k-points, on the structure relaxed from parallel spins. With the full k-points, and relaxed only where that promised a gain, the best other state lies within 0.1 meV per Pu of it. The gap depends on the order: in r²SCAN+rVV10 and on the same k-points, another state, with opposed spins and no net moment, has a gap that is 0.07 eV wider. In the rougher runs, an opposed order at +0.6 meV per Pu has a gap in r²SCAN+rVV10 that is 0.14 eV wider than parallel spins'. The list leaves out further states, from +0.2 up."]}}